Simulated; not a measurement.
{"subject": "Diffusion of one In adatom on bare tetragonal W₂N(001), of the β-Mo₂N type", "series": ["Adatoms on bare tetragonal W₂N(001), of the β-Mo₂N type, in which the adatom changes", "In adatoms on bare faces of compounds and semiconductors, in which the substrate changes"], "substrate": "The cell has W₆₄N₃₂ and one adatom, in 12.10 × 12.10 Å at 90°, and is 21.8 Å high. The slab was cut from the bulk crystal, with 4 atomic layers. The lowest 2 are held at the bulk's places. The best arrangements from annealing with the learned potential PET-MAD-S were at most 0.01 eV lower in DFT. Its lattice constants are r²SCAN+rVV10's. This ordered crystal is a model of the cubic phase, whose N atoms are disordered. So a structure in which the slab's atoms have moved far can count some of that gain as binding. The clean slab was relaxed in each semilocal method, also from one random shake, which found nothing lower by over 0.02 eV.", "method": {"rev-vdW-DF2": "Plane-wave PAW in the DFT code, with a cutoff of 510 eV (the middle of a smooth one), 3 × 3 k-points centred on Γ, Gaussian smearing of 0.15 eV extrapolated to zero, and a dipole correction. Sites and saddles were run without spin, unless a test of each found a lower magnetic state. Each site and saddle is converged to 0.03 eV/Å on DFT's own forces, and each saddle's DFT curvature along its path is negative or nearly zero, unless a doubt says otherwise. Forces had an SCF tolerance of 1e-6 eV an atom, which is looser than the default. Each energy had the default, and the program's search for lower electronic states. In a magnetic slab that search keeps the order of the slab's moments.", "r²SCAN+rVV10": "Converged in the same way in the same cell, with a cutoff of 510 eV. Its points began at rev-vdW-DF2's, and it had no search of its own for other sites or paths.", "RPBE": "Converged in the same way in the same cell, with a cutoff of 510 eV. Its points began at rev-vdW-DF2's, and it had no search of its own for other sites or paths.", "search": "The learned potential PET-MAD-S v1.6.0 and then PET-OMAD-S v1.0.0, corrected to this case's 23 rev-vdW-DF2 points, proposed the structures. From 9 unlike places it found 2 sites and traced 1 path between sites. Exchange with the surface's atoms isn't covered. Every energy here is DFT's, but which sites a saddle joins, and the stability of each point in other directions, rest on that corrected potential.", "left_out": "The energies have no zero-point or thermal part, and no spin–orbit coupling. The cell is neutral, and the surface has no defects but those named."}, "known_errors": ["Against 87 measured barriers on flat faces, mostly of metals, r²SCAN+rVV10's median error is 26% (0.08 eV), more often too high than too low, which misses our mark of 20%. Between cases that share an adatom or a substrate and differ by over 0.1 eV, it has the right order in 169 of 186 pairs, with a mean error of 47% of the mean difference. The measurements have errors too, and those of different laboratories sometimes differ severalfold. Only 9 of them aren't on metals (Ge(001), Si(001), TiO2(110), graphene), and there the median error is 31% (0.09 eV), or 26% in PBEsol.", "Against 26 measured adsorption energies of metal atoms, nearly all on metals, r²SCAN+rVV10's median error is 26% (0.53 eV; always guessing the measured median gives 15%), and it binds too strongly in 21. That misses our mark of 10%.", "A harder search from other starts, begun on another potential, was made for 19 random cases of this sort (4 slower ones, on the less symmetric faces above all, had not ended, and may do worse). It changed 1 of 18 barriers by over 0.03 eV (+0.12 eV), and 3 more had a value in only one of the searches. Rearranged structures are only met by chance, and it met one over 0.1 eV below the usual search's lowest in 4 of those cases. In one its lowest site was 0.1 eV (3%) lower.", "Thicker or wider slabs of this sort weren't tried with an adatom."], "meanings": "An adsorption energy is from the clean slab and the free atom, and is negative where the atom binds. A barrier for hopping is the highest saddle on the lowest route that was found from the adatom's lowest site to a copy of it, less that site's energy. A structure counts as rearranged, and not as a site, if an atom of the slab has left its place, or if the adatom lies over 2 Å below where it would touch the slab from above (by covalent radii).", "doubts": ["Some of these results are doubtful; see the notes after them."], "energies_eV": {"barrier for hopping, in the easiest direction": {"rev-vdW-DF2": 0.653, "r²SCAN+rVV10": 0.732, "RPBE": 0.57}, "adsorption energy": {"rev-vdW-DF2": -3.186, "r²SCAN+rVV10": -3.508, "RPBE": -2.499}}, "agreement_between_methods": ["The barrier for hopping spans 0.162 eV among these 3 methods, or 25% of their mean size.", "The adsorption energy spans 1.009 eV among these 3 methods, or 33% of their mean size.", "They agree on the sign of each energy that more than one of them gives."], "rates_per_second": {"about": "At 25, 100, 250 and 400 °C, for crossing one copy of that saddle from the site that its barrier counts from, by transition-state theory with no tunnelling or recrossing. Every method takes rev-vdW-DF2's prefactors, which treat the adatom alone, on a held slab, as a quantum harmonic oscillator. The prefactors haven't been checked against measurements, and an error of 0.1 eV in a barrier changes a rate 49-fold at 25 °C and 5.6-fold at 400 °C.", "hopping, in the easiest direction": {"prefactor": "3.7e12, 3.7e12, 3.6e12, 3.6e12 (from vibrations of 2.4, 2.9 and 3.3 THz at the site, and 2.0 and 3.2 THz across the saddle)", "rev-vdW-DF2": "3.4e1, 5.5e3, 1.9e6, 4.7e7", "r²SCAN+rVV10": "1.6e0, 4.7e2, 3.2e5, 1.2e7", "RPBE": "8.5e2, 7.3e4, 1.2e7, 2.0e8", "fastest_over_slowest": "5.5e2, 1.5e2, 36, 16"}}, "routes_in_rev-vdW-DF2": {"barrier for hopping, in the easiest direction": "Routes of this height span the whole plane. On the corrected potential one of them has 2 moves, of 3.0 and 3.0 Å, and advances by (3.0, 3.0) Å."}, "sites_and_saddles_in_rev-vdW-DF2": {"lowest site": {"nearest_neighbours_A": "2 W at 2.90, 2 W at 2.95", "height_over_the_clean_slab's_outermost_atom_A": 1.72, "most_displaced_atom_of_the_slab": "N, by 0.08 Å", "adatom's_Bader_charge_e": -0.01, "adatom's_Hirshfeld_moment_muB": 0.0, "change_in_the_work_function_eV": 0.1, "atoms_around_the_adatom_A": "In 0.00 0.00 0.00; W -1.51 1.51 -1.96; W 1.51 -1.51 -1.96; W 1.50 1.50 -2.05; W -1.50 -1.50 -2.05; N -0.01 3.07 -1.79; N 3.07 -0.01 -1.79; N -3.07 0.00 -1.78; N 0.00 -3.07 -1.78; W 0.00 0.00 -3.73"}, "saddle of the hop": {"energy_over_the_lowest_site_eV": 0.653, "nearest_neighbours_A": "1 N at 2.59, 1 W at 2.91, 1 W at 2.93", "height_over_the_clean_slab's_outermost_atom_A": 2.15, "most_displaced_atom_of_the_slab": "N, by 0.16 Å", "adatom's_Bader_charge_e": 0.18, "adatom's_Hirshfeld_moment_muB": 0.0, "change_in_the_work_function_eV": -0.08, "adatom's_rough_share_of_the_motion_along_the_path": 0.97, "atoms_around_the_adatom_A": "In 0.00 0.00 0.00; N 0.05 -1.19 -2.31; W 1.64 0.42 -2.37; W -1.50 0.34 -2.49; W -1.53 -2.72 -2.40; W 1.54 -2.68 -2.50; N -3.00 1.88 -2.16"}, "other site 1": {"energy_over_the_lowest_site_eV": 0.526, "nearest_neighbours_A": "1 N at 2.35, 2 W at 3.16, 2 W at 3.19", "height_over_the_clean_slab's_outermost_atom_A": 2.01, "most_displaced_atom_of_the_slab": "N, by 0.34 Å", "adatom's_Bader_charge_e": 0.17, "adatom's_Hirshfeld_moment_muB": 0.0, "change_in_the_work_function_eV": -0.05, "atoms_around_the_adatom_A": "In 0.00 0.00 0.00; N 0.00 0.00 -2.35; W 1.58 1.57 -2.24; W -1.57 -1.58 -2.24; W -1.51 1.51 -2.37; W 1.51 -1.51 -2.37"}}, "clean_surface": {"work_function_eV": {"rev-vdW-DF2": 4.22, "r²SCAN+rVV10": 3.87, "RPBE": 3.7}, "top_layer's_d_band_centre_from_the_Fermi_level_eV": {"rev-vdW-DF2": {"W": -0.22}}, "largest_Hirshfeld_moment_of_an_atom_muB": {"rev-vdW-DF2": 0.0, "r²SCAN+rVV10": 0.42, "RPBE": 0.0}}, "free_atom": {"moment_muB": {"rev-vdW-DF2": 1.0, "r²SCAN+rVV10": 1.0, "RPBE": 1.0}}, "notes_on_the_results": {"doubts": ["The clean slab is magnetic in r²SCAN+rVV10 (up to 0.42 μB on an atom), but not in rev-vdW-DF2 and RPBE. That magnetism may be an error of the functional, which its values then carry."]}, "run_times": ["r²SCAN+rVV10 relaxation of a clean slab (96 atoms): 4,241 s on 16 vCPUs (AMD EPYC).", "rev-vdW-DF2 relaxation of a clean slab, 2 runs (96 atoms): 83 to 609 s each on 16 vCPUs (AMD EPYC).", "search for sites and paths on the learned potential PET-MAD-S v1.6.0 (97 atoms): 287 s on 8 vCPUs (AMD EPYC).", "rev-vdW-DF2 single points that steer the search in the DFT code, 4 runs (97 atoms): 111 to 342 s each on 16 vCPUs (AMD EPYC, Intel Xeon).", "search for sites and paths on the learned potential PET-OMAD-S v1.0.0, corrected to the DFT points so far, 3 runs (97 atoms): 126 to 157 s each on 8 vCPUs (AMD EPYC, Intel Xeon).", "rev-vdW-DF2 points that settle a minimum, and its search for lower states, in the DFT code, 2 runs (97 atoms): 581 to 794 s each on 16 vCPUs (AMD EPYC).", "rev-vdW-DF2 points that settle a saddle, and its search for lower states, in the DFT code (97 atoms): 529 s on 16 vCPUs (AMD EPYC).", "rev-vdW-DF2 single point of a clean slab, with the search for lower states, in the DFT code (96 atoms): 494 s on 16 vCPUs (AMD EPYC).", "rev-vdW-DF2 states of a free atom in the DFT code (1 atoms): 142 s on 8 vCPUs (AMD EPYC).", "rev-vdW-DF2 single points for the adatom's vibrations in the DFT code, 2 runs (97 atoms): 376 to 627 s each on 16 vCPUs (Intel Xeon).", "r²SCAN+rVV10 single point of a clean slab, with the search for lower states, in the DFT code (96 atoms): 2,862 s on 16 vCPUs (AMD EPYC).", "r²SCAN+rVV10 states of a free atom in the DFT code (1 atoms): 201 s on 8 vCPUs (AMD EPYC).", "r²SCAN+rVV10 points that settle a minimum, and its search for lower states, in the DFT code (97 atoms): 1,272 s on 32 vCPUs (Intel Xeon).", "r²SCAN+rVV10 points that settle a saddle, and its search for lower states, in the DFT code (97 atoms): 2,718 s on 32 vCPUs (AMD EPYC).", "RPBE relaxation of a clean slab, 2 runs (96 atoms): 103 to 472 s each on 16 vCPUs (AMD EPYC).", "RPBE single point of a clean slab, with the search for lower states, in the DFT code (96 atoms): 574 s on 16 vCPUs (AMD EPYC).", "RPBE states of a free atom in the DFT code (1 atoms): 85 s on 8 vCPUs (Intel Xeon).", "RPBE points that settle a minimum, and its search for lower states, in the DFT code (97 atoms): 1,069 s on 16 vCPUs (Intel Xeon).", "RPBE points that settle a saddle, and its search for lower states, in the DFT code (97 atoms): 1,114 s on 16 vCPUs (AMD EPYC)."]}